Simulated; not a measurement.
{"formula": "HfAg", "space_group": "P4/nmm", "property": "a structure, formation energy and energy above competing phases from up to four learned potentials", "method": {"name": "a look by learned potentials, starting from the crystal as relaxed in r²SCAN", "program": "UPET 0.3.1; MACE 0.3.16; ASE 3.30", "run_in": "the learned potential PET-MAD", "as_run": ["Learned potentials relaxed the crystal again, with its symmetry kept, so the structure and all values here come from their relaxations and not from DFT's. They give no moments and no gap. This is PET-MAD's structure."], "in_general": "Up to four learned potentials, and not DFT, relax the crystal, its elements and its likeliest competing phases: PET-MAD 1.6 and PET-OMATPES, which learned r²SCAN, and PET-OMat and MACE-MPA-0, which learned PBE. The first that suits it gives the values. None has dispersion or tells magnetic orders apart. For nine in ten dense, nonmagnetic crystals, volume was within 1% of r²SCAN's, and energy above competing phases within 25 meV per atom. ASE relaxes each structure, and our own scripts compare their energies. A gas is taken as a solid, with a fixed correction to r²SCAN's gas in the potentials that learned that functional."}, "notes": ["potential | learned from | space group | volume (Å³ per atom) | formation energy (eV per atom) | height above the lowest mixture (meV per atom)", "Fixed settings of the potentials' relaxations of a crystal and its competing phases, unless a run says otherwise: BFGS moves the atoms and the cell together, in steps of up to 0.15 Å, until the forces are under 0.003 eV/Å or ten energies in a row lie within 0.04 meV per atom. It stops after 300 steps, or fewer in a cell of over 20 atoms, and has then settled only if its energy moved by under 2 meV per atom in the last fifth of those steps."], "values": {"volume_in_a_learned_potential_at_its_own_relaxed_structure_in_Å³_per_atom": 19.3, "formation_energy_in_a_learned_potential_at_its_own_relaxed_structures_in_eV_per_atom": -0.109, "energy_above_competing_phases_in_a_learned_potential_at_its_own_relaxed_structures_in_meV_per_atom": -35}, "structure": {"origin_choice": 2, "cell": {"a": 3.423, "c": 6.592}, "sites": [["Hf", "2c", 0.25, 0.25, 0.1415], ["Ag", "2c", 0.25, 0.25, 0.6145]], "relaxed_in": "r²SCAN", "starting_structure": "a calculated one from the Materials Project"}, "notes_on_the_results": {"notes": ["Learned potentials relaxed the crystal again, with its symmetry kept, so the structure and all values here come from their relaxations and not from DFT's. They give no moments and no gap. This is PET-MAD's structure.", "Relaxed HfAg: space group P4/nmm, 4 atoms in the primitive cell, 19.30 Å³ per atom, 12.32 g/cm³", "{\"group\": \"P4/nmm\", \"origin\": 2, \"cell\": {\"a\": 3.434, \"c\": 6.549}, \"sites\": [[\"Hf\", \"2c\", 0.25, 0.25, 0.1412], [\"Ag\", \"2c\", 0.25, 0.25, 0.6118]]}", "Neighbours: Hf has 6 Ag (4 at 2.92, 1 at 3.08 and 1 at 3.47 Å) and 8 Hf (4 at 3.05 and 4 at 3.43 Å). Ag has 4 Ag at 2.84 Å and 6 Hf (4 at 2.92, 1 at 3.08 and 1 at 3.47 Å) [4 more Ag at 3.43 Å].", "PET-MAD | r²SCAN | P4/nmm | 19.30 | −0.109 | −35", "PET-OMATPES | r²SCAN | P4/nmm | 19.28 | −0.111 | −34", "PET-OMat | PBE | P4/nmm | 19.64 | −0.137 | −34", "MACE-MPA-0 | PBE | P4/nmm | 19.39 | −0.134 | −45", "Each potential's energies are on its own scale. It relaxed the elements too, and the listed phases that were likeliest to compete: 5 compounds of other formulas. In PET-MAD the energy above these competing phases is −35 meV per atom, which is the height above the mixture.", "In PET-MAD, the lowest mixture is 75% Hf₂Ag (from the Materials Project, space group I4/mmm) and 25% elemental Ag (space group Fm-3m), by atoms. In PET-OMATPES and PET-OMat, it is 70% Hf₃Ag₄ (from OQMD, space group I4/mmm) and 30% Hf₂Ag (from the Materials Project, space group I4/mmm), by atoms. In MACE-MPA-0, it is 60% Hf₂Ag (from the Materials Project, space group I4/mmm) and 40% HfAg₃ (from Alexandria, space group P4/nmm), by atoms.", "Relaxing the crystal took 9 steps in PET-MAD, 10 steps in PET-OMATPES (from PET-MAD's result), 5 steps in PET-OMat and 11 steps in MACE-MPA-0."]}, "run_times": {"this_calculation": ["The learned potentials MACE-MPA-0, PET-MAD, PET-OMat and PET-OMATPES, relaxation in each, 10 runs: from 21 s (1 atom) to 59 s (8 atoms) on 4 vCPUs (AMD EPYC), summing to 7.0 min."]}}